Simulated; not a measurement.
{"formula": "Sc2RuPt", "space_group": "P4/mmm", "property": "Bader charges", "method": {"name": "r²SCAN, with Bader's analysis of the density", "program": "our DFT code", "known_error": "In our tests on over 100 crystals, our DFT code's and VASP's mean charges of an element differed by 0.01 e in the median, and by about 0.3 e at most, in perchlorates, where our DFT code's match a calculation with all the electrons."}, "notes": ["A Bader charge is not an oxidation state: in a salt it's usually smaller, and in an alloy it also counts how the atoms share the space.", "Our own script averages the atoms' charges, and gives any maximum of the density on a bond between two like atoms of a non-metal or metalloid to those atoms.", "Electrons between the atoms, as in an electride, count as an atom's unless the density has a maximum there.", "The values leave out spin–orbit coupling."], "structure": {"cell": {"a": 3.262, "c": 6.342}, "sites": [["Sc", "2g", 0, 0, 0.2413], ["Ru", "1c", 0.5, 0.5, 0], ["Pt", "1d", 0.5, 0.5, 0.5]], "relaxed_in": "r²SCAN", "starting_structure": "a calculated one from the Alexandria database"}, "values": {"mean_charges_e": {"Sc": 1.58, "Ru": -1.52, "Pt": -1.63}, "mean_basin_volumes_Å3": {"Sc": 10.0, "Ru": 22.8, "Pt": 24.7}}, "ground_state": {"method": "r²SCAN", "program": "our DFT code", "energy_above_hull_meV_per_atom": 0, "magnetic_order": "none"}, "run_times": {"this_property": ["Our DFT code, r²SCAN single point with Bader charges (4 atoms, 3,150 k-points): 16 s on 4 vCPUs (AMD EPYC)."]}}